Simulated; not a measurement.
{"formula": "SrIr4Zn8", "space_group": "I4/mmm", "property": "electric field gradients and quadrupole couplings", "method": {"name": "r²SCAN", "program": "dft", "known_error": "These runs use's own PAW data, which differ from the ground state's."}, "notes": ["The gradients are for atoms at rest. Vzz is the tensor's principal value of largest size. A coupling is the size of eQVzz/h, for the isotope's tabulated quadrupole moment Q (Stone, IAEA, INDC(NDS)-0833, 2021). A site's number counts its element's sites in the structure's order.", "Spin–orbit coupling is left out, which can move the gradients at and beside Ir. In our tests it moved some heavy elements' by next to nothing, and Bi's in Bi₂Se₃ by over half."], "caution": "Some of these results are doubtful; see the notes after them.", "values": {"sites": {"Sr": {"Vzz_1e21_V_per_m2": 5.7, "asymmetry": 0.0, "isotope": "87Sr", "quadrupole_coupling_size_MHz": 42.0, "highest_NQR_line_MHz": 7.0}, "Ir": {"Vzz_1e21_V_per_m2": -32.3, "asymmetry": 0.21, "Vzz_axis": "along c (towards a neighbouring Ir)", "isotope": "191Ir", "quadrupole_coupling_size_MHz": 637, "highest_NQR_line_MHz": 321}, "Zn1": {"Vzz_1e21_V_per_m2": 10.7, "asymmetry": 0.83, "isotope": "67Zn", "quadrupole_coupling_size_MHz": 31.7, "highest_NQR_line_MHz": 8.62}, "Zn2": {"Vzz_1e21_V_per_m2": 10.2, "asymmetry": 0.91, "isotope": "67Zn", "quadrupole_coupling_size_MHz": 30.0, "highest_NQR_line_MHz": 8.05}}}, "structure": {"cell": {"a": 8.624, "c": 5.571}, "sites": [["Sr", "2a", 0, 0, 0], ["Ir", "8f", 0.25, 0.25, 0.25], ["Zn", "8i", 0.3328, 0, 0], ["Zn", "8j", 0.2646, 0.5, 0]], "relaxed_in": "r²SCAN", "starting_structure": "a calculated one from the Alexandria database"}, "ground_state": {"method": "r²SCAN", "program": "dft", "energy_above_hull_meV_per_atom": 15, "magnetic_order": "none"}, "notes_on_the_results": {"notes": ["By Löwdin's projections in the DFT code, Ir's d orbitals hold 8.50 electrons, and dxy + dx²−y² − (dxz + dyz)/2 − dz² is +0.12, with z along the axis of Vzz. These counts move charge from anions to cations, so they compare only between sites with like neighbours, and to about 0.03 electron. A positive imbalance makes Vzz more positive, but uneven p orbitals, which aren't counted, often outweigh it.", "The gradient at Ir is less sure than the known error says.", "At Sr, Zn1 and Zn2, a coarser mesh of k-points may change the gradient by up to a quarter, or by 0.04 × 10²¹ V/m² where it is small.", "Where the asymmetry is near 1, Vzz's sign and axis say little."]}, "run_times": {"this_property": ["r²SCAN single point with electric field gradients (13 atoms, 1,215 k-points): 57 s on 4 vCPUs (Intel Xeon).", "r²SCAN single point with electric field gradients on a coarser k-mesh as a check (13 atoms, 384 k-points): 71 s on 4 vCPUs (Intel Xeon).", "r²SCAN single point (13 atoms, 384 k-points): 46 s on 4 vCPUs (Intel Xeon).", "Together these used 12 vCPU-minutes."]}}